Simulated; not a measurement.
{"formula": "CrAmS3", "space_group": "Pnma", "property": "relaxed structure and formation energy", "method": {"name": "r²SCAN", "program": "dft", "known_error": "On compounds of Pa to Cm in our tests, with or without rVV10, it missed over 50 measured formation enthalpies by 0.07 to 0.08 eV per atom and 147 volumes by 2.2% on average."}, "notes": ["DFT took every step of the relaxation. No distortion of lower symmetry was looked for, except any that an order of spins or orbitals brings, so the crystal may be unstable against one.", "The values with spin–orbit coupling rest on a further run, with no atom moved and the spins started along c. All the others leave it out. With Pa to Cm we haven't tested the coupling's effect on the formation energy against measurement, and it can differ much between functionals and between programs.", "The hull is built from a list of measured and predicted phases of these elements, in the same method. Most of those were relaxed by a learned potential and then loosely by DFT, which in a few left the potential's cell as it was.", "In our tests the cohesive energies of 22 transition metals missed by 0.4 eV per atom on average, and a compound carries its elements' errors in proportion.", "In our tests the cohesive energies of Th to Cm missed by up to 1 eV per atom.", "The density takes Am's mass number as 243.", "The states at the Fermi level are averaged over about 0.1 eV.", "A label such as S1 counts that element's sites, in the structure's order.", "Our list of phases has no other structure of this formula, so none was compared.", "Nearly all the compounds of Am from which the hull is built are copies of like elements' compounds, so a missing competing phase is likelier than usual.", "A partly filled 5f shell has several states in r²SCAN, and a calculation can end in one that is up to 0.1 eV per atom above the lowest, with another gap and another ranking of the magnetic orders. In our tests against measurement, r²SCAN bound trivalent americium too weakly, by about 0.8 eV for each Am atom, and tetravalent by 0.4. So it can make americium divalent where it really isn't.", "The moments on americium are the spins alone, without the orbital moment. In trivalent americium, the usual kind, the orbital moment cancels the spin, so americium may really have no moment.", "Americium has no stable isotope, so this crystal is radioactive.", "r²SCAN puts the filled 5f levels of americium too high and the empty ones too low, which can close a gap, and then makes its magnetic order unreliable.", "Without a U, r²SCAN can turn an insulating sulfide or selenide with moments into a metal, as r²SCAN did GaV₄S₈ in our tests, though most such metals had no gap in HSE06 either.", "r²SCAN can give a metal moments that are too large, or that the real one lacks, and can choose the wrong order."], "caution": "Some of these results are doubtful; see the notes after them.", "values": {"formation_energy_eV_per_atom": -1.513, "energy_above_hull_meV_per_atom": 13, "cohesive_energy_eV_per_atom": 4.44, "band_gap_eV": 0.0, "states_at_fermi_level_per_eV_per_atom": 0.78, "unenhanced_sommerfeld_coefficient_mJ_per_K2_per_mol_of_atoms": 1.83, "density_g_per_cm3": 6.86, "volume_Å3_per_atom": 18.94, "magnetic_order": "ferromagnetic", "kind_of_order_is_decided_in_this_method": false, "net_moment_μB_per_formula_unit": 9.01, "formation_energy_with_spin_orbit_eV_per_atom": -1.536, "band_gap_with_spin_orbit_eV": 0.0, "states_at_fermi_level_with_spin_orbit_per_eV_per_atom": 0.87, "dimensions_of_bonding": 3, "is_polar": false, "nearest_neighbours_Å": {"Cr–S": 2.36, "Am–S": 2.92}, "neighbours": {"Cr": "6 S at 2.36 to 2.45 Å [CrS₆ octahedron, angles 80 to 101°]", "Am": "9 S at 2.92 to 3.21 Å", "S1": "3 Cr (1 at 2.38 and 2 at 2.42 Å) and 2 Am at 2.99 and 3.21 Å", "S2": "2 Cr at 2.45 Å (99° apart) and 3 Am (2 at 2.94 and 1 at 3.01 Å)", "S3": "1 Cr at 2.36 Å and 4 Am (2 at 2.92 and 2 at 2.93 Å)"}, "shortest_distances_of_other_pairs_Å": {"Cr–Cr": 3.43, "Cr–Am": 3.54, "Am–Am": 3.74}, "lowest_mixture_of_other_formulas": [{"formula": "Cr2S3", "space_group": "R-3", "share_of_atoms": 0.5, "formation_energy_eV_per_atom": -1.044, "structure_is_from": "the Materials Project"}, {"formula": "Am3S4", "space_group": "I-43d", "share_of_atoms": 0.329, "formation_energy_eV_per_atom": -2.149, "structure_is_by_analogy": true}, {"formula": "Am10S19", "space_group": "P4_2/n", "share_of_atoms": 0.171, "formation_energy_eV_per_atom": -1.735, "structure_is_by_analogy": true}], "energy_above_that_mixture_meV_per_atom": 13}, "structure": {"cell": {"a": 7.766, "b": 3.735, "c": 13.061}, "sites": [["Cr", "4c", 0.1623, 0.25, 0.0532], ["Am", "4c", 0.4129, 0.25, 0.8269], ["S", "4c", 0.015, 0.25, 0.8936], ["S", "4c", 0.1589, 0.25, 0.4953], ["S", "4c", 0.3045, 0.25, 0.213]], "relaxed_in": "r²SCAN", "before_relaxation": {"source": "a guess, made by putting other elements into another crystal's structure, with its cell estimated from like compounds, by learned potentials and a fit to DFT's volumes", "space_group": "Pnma", "cell": {"a": 7.826, "b": 3.75, "c": 12.962}, "sites": [["Cr", "4c", 0.1626, 0.25, 0.0508], ["Am", "4c", 0.4142, 0.25, 0.8271], ["S", "4c", 0.0098, 0.25, 0.8922], ["S", "4c", 0.1585, 0.25, 0.4916], ["S", "4c", 0.3061, 0.25, 0.213]]}}, "notes_on_the_results": {"notes": ["Through its 6 S, Cr shares a face with 1 Am, edges with 4 Cr and 4 Am, and corners with 5 Am. Through its 9 S, Am shares faces with 1 Cr and 4 Am, edges with 4 Cr and 2 Am, and corners with 5 Cr and 4 Am.", "The formation energy is relative to antiferromagnetic bcc Cr, distorted double hcp Am (antiferromagnetic in r²SCAN, unlike the real metal) and orthorhombic S₈.", "The relaxed crystal is itself among the listed phases, one built by analogy with a form of SmCrS₃.", "The magnetic order is undecided, since the lowest states are too close to rank with confidence."]}, "run_times": {"relaxation_and_ground_state": ["r²SCAN single point (20 atoms, 24 k-points, spin-polarised): 3.9 min on 4 vCPUs (Intel Xeon).", "r²SCAN single point, 21 runs (spin-polarised): from 29 s (20 atoms, 84 k-points, light settings) to 5.0 min (20 atoms, 240 k-points) on 16 vCPUs, summing to 31 min.", "r²SCAN relaxation, 2 runs (20 atoms, 120 k-points, spin-polarised): 2.8 min (7 steps) and 8.1 min (6 steps) on 16 vCPUs.", "r²SCAN single point with band energies, 2 runs (20 atoms, 240 k-points, spin-polarised): 1.8 min (bands at 4 k-points) and 3.1 min (bands at 128 k-points) on 16 vCPUs (Intel Xeon).", "r²SCAN single point with density of states (20 atoms, 64 k-points, 512-point k-mesh for the density of states, spin-polarised): 1.7 min on 16 vCPUs (Intel Xeon).", "r²SCAN+SOC single point with density of states (20 atoms, 64 k-points, 512-point k-mesh for the density of states): 22 min on 16 vCPUs (Intel Xeon).", "Together these used 19 vCPU-hours."]}}